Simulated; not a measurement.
{"formula": "CrSO4·3H2O", "space_group": "Cc", "property": "magnetic ground state among collinear orders", "method": {"name": "r²SCAN+U (U = 1 eV on Cr)", "program": "dft", "known_error": "On oxides and halides with a U in our tests, it told rightly whether a magnet has a net moment or is an antiferromagnet in 158 of 184, missed measured ordered moments by 0.3 μB on average, and gave an order to 10 of 11 that really have none. Its competing phases and elements may have used one too. Put on one zero, their energies agreed within 0.13 meV per atom in nine of ten, but about one magnetic run in fifty ended in another state."}, "notes": ["The moments are spins alone, and a site's is that within a sphere whose radius is about 0.4 of its atom's shortest bond.", "In our tests on oxides, the gap in r²SCAN with a U missed measured ones by 0.5 eV on average, and was about as often too wide as too narrow."], "caution": "Some of these results are doubtful; see the notes after them.", "values": {"magnetic_order": "antiferromagnetic", "kind_of_order_is_decided_in_this_method": true, "net_moment_μB_per_formula_unit": 0.0, "site_moments_μB": {"Cr": [3.15, -3.15]}, "list_of_orders": [{"order": "the ground state's order (spins opposed in all of the Cr–Cr pairs at 5.16 Å and none at 5.43 Å)", "energy_meV_per_magnetic_atom": -1.8}, {"order": "spins opposed in half of the Cr–Cr pairs at 5.16 Å and half at 5.43 Å", "energy_meV_per_magnetic_atom": -1.6}, {"order": "spins opposed in none of the Cr–Cr pairs at 5.16 Å and all at 5.43 Å", "energy_meV_per_magnetic_atom": -1.4}, {"order": "spins opposed in all of the Cr–Cr pairs at 5.16 Å and half at 5.43 Å", "energy_meV_per_magnetic_atom": -1.1}, {"order": "parallel spins", "energy_meV_per_magnetic_atom": 0}]}, "structure": {"cell": {"a": 5.629, "b": 13.27, "c": 7.485, "beta": 95.21}, "sites": [["Cr", "4a", 0, 0.134, 0], ["H", "4a", 0.0501, 0.3348, 0.5351], ["H", "4a", 0.0862, 0.105, 0.3567], ["H", "4a", 0.1855, 0.3092, 0.7252], ["H", "4a", 0.2341, 0.1977, 0.2927], ["H", "4a", 0.3654, 0.0811, 0.7925], ["H", "4a", 0.3894, 0.0252, 0.9795], ["S", "4a", 0.2386, 0.3832, 0.0808], ["O", "4a", 0.021, 0.4406, 0.1118], ["O", "4a", 0.1684, 0.1321, 0.2563], ["O", "4a", 0.1829, 0.3006, 0.9518], ["O", "4a", 0.1996, 0.309, 0.5949], ["O", "4a", 0.3207, 0.0859, 0.9166], ["O", "4a", 0.3313, 0.3351, 0.2544], ["O", "4a", 0.4207, 0.4507, 0.0158]], "relaxed_in": "r²SCAN+U (U = 1 eV on Cr)", "starting_structure": "a calculated one from the Materials Project"}, "ground_state": {"method": "r²SCAN+U", "program": "dft", "energy_above_hull_meV_per_atom": 62}, "notes_on_the_results": {"notes": ["By their coarse meshes of k-points, the list's energies can be several meV off.", "Spins are opposed in all of the Cr–Cr pairs at 5.16 Å and in none at 5.43 Å. The spins form alternating (1 0 −1) layers, 2.3 Å apart.", "This is the lowest state found from ten collinear starts. The list's distances and energies, per Cr, are from rougher runs with fewer k-points, on the structure relaxed from parallel spins. With the full k-points, and relaxed only where that promised a gain, this state lies 1.8 meV per Cr below parallel spins. Relaxing this order promised next to no gain, so its structure is the one to which the parallel start relaxed. The list leaves out further states, from −0.9 up.", "The electrons with a U may settle in several states, and this is the lowest that a search found in this cell."]}}